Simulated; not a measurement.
{"formula": "AsS2", "space_group": "C2/m", "property": "refractive index and optical absorption", "method": {"name": "r²SCAN+rVV10 by independent particles, moved to HSE06's gap, without excitons, local fields, phonons or spin–orbit coupling", "program": "dft", "known_error": "In our tests on 54 crystals with direct gaps over 1.2 eV, it missed the refractive index measured below the gap by 3% on average, while Abbe numbers were about a quarter too high, and absorption near the edge was often only half the measured."}, "notes": ["Local fields would lower the index and the absorption most for light polarised perpendicular to its layers. In our tests on four layered semiconductors, that index less the one within the layers was 0.2 to 0.6 too high, so a large birefringence may be half the real one, and a small one many times too small or of the wrong sign.", "The onsets share the error of HSE06's gap. In our tests on 150 semiconductors to which it gave 1 to 4 eV, HSE06 missed the measured gap by 0.3 eV on average, and was up to about 1 eV too narrow in ionic ones.", "Coordinates of k are in the reciprocal axes of the conventional cell.", "The remaining notes are on the crystal's structure and ground state.", "The gap in r²SCAN+rVV10 is typically 20 to 30% too narrow, by our tests."], "caution": "Some of these results are doubtful; see the notes after them.", "structure": {"cell": {"a": 14.67, "b": 3.686, "c": 11.421, "beta": 123.25}, "sites": [["As", "4i", 0.1286, 0, 0.4382], ["As", "4i", 0.1812, 0, 0.0598], ["S", "4i", 0.1718, 0, 0.8567], ["S", "4i", 0.2917, 0, 0.643], ["S", "4i", 0.4161, 0, 0.4415], ["S", "4i", 0.4691, 0, 0.0624]], "relaxed_in": "r²SCAN+rVV10", "starting_structure": "a guess, made by putting other elements into another crystal's structure, and relaxing or resizing it with learned potentials"}, "values": {"refractive_index_at_long_wavelengths": 3.44, "electronic_permittivity": 12.1, "refractive_index_at_589_nm": 4.42, "refractive_index_at_589_nm_by_polarisation": {"perpendicular to the ab plane": 3.15, "along a": 4.75, "along b": 5.37}, "birefringence_at_long_wavelengths": 0.995, "birefringence_at_589_nm": 2.218, "abbe_number": null, "onset_of_direct_absorption_at_1_per_μm_eV": 1.99, "onset_above_band_gap_eV": 0.34, "onset_of_direct_absorption_at_10_per_μm_eV": 2.32, "direct_absorption_at_589_nm_per_μm": 4.1, "efficiency_of_an_ideal_solar_cell_0.5_μm_thick_by_direct_absorption_percent": 18.2}, "ground_state": {"method": "r²SCAN+rVV10", "program": "dft", "energy_above_hull_meV_per_atom": 59, "magnetic_order": "none"}, "notes_on_the_results": {"notes": ["Every transition is moved up by 0.49 eV, which makes the least direct gap 1.97 eV, as in HSE06. The band gap in HSE06 is 1.65 eV, and without phonons nothing is absorbed between the two.", "The transition across r²SCAN+rVV10's least direct gap, at a point near k = (0.87, 0.22, −0.42), is allowed: its Kane energy 2|p|²/m is 1.41 eV, as a mean over polarisations. Another strong transition lies only 0.08 eV higher, and isn't counted.", "Some polarisation reaches 1 per μm at 1.97 eV, and at 2.24 eV all of them do, a spread of 0.27 eV. The first polarisation lies along b and the last perpendicular to the ab plane, 90° apart.", "Up to 9 eV, the mean ε₂, smoothed, has peaks of 18 at 2.8 eV, 18 at 3.3 eV and 15 at 4.5 eV.", "Light of 589 nm lies above the direct gap, so the index there is the real part of a complex one, which we haven't tested and which can change fast with the wavelength. The mean index rises by 0.9199 from 656 to 486 nm, for an Abbe number of 3.7, which doesn't count, since the crystal absorbs at or near those wavelengths.", "The mean indices, the absorption, its onsets and the efficiency are from n and k averaged over the three principal polarisations, whose permittivities are the eigenvalues of the complex tensor. The electronic permittivity is the mean of those eigenvalues in the static limit, and so needn't be the mean index squared. At 589 nm the three polarisations have indices of 3.15, 4.75 and 5.37, and coefficients 4πk/λ of 0.35, 1.4 and 10 per μm. The onsets that are given for single polarisations are for linear ones, which needn't be these. Where the polarisations differ much, a real film or powder can be far from their mean, depending on its grains' size and orientation.", "Sunlight (AM1.5G) offers 24.1 mA/cm² above the band gap of 1.65 eV, of which a film 500 nm thick on a mirror, with no reflection at its front, absorbs 14.8 by direct transitions. With only the radiative loss of a perfect absorber with that gap, a film's efficiency would be 18.2%. With so indirect a gap a real film also absorbs with a phonon's help, as silicon does, and could be far more efficient.", "The remaining notes are on the crystal's structure and ground state.", "Another structure of this formula, one from OQMD in space group C2, lies 44 meV per atom below the crystal.", "Another structure of this formula, one from the Materials Project in space group P2_1, whose strongest bonds, judged by their lengths, form chains, lies 41 meV per atom below the crystal."]}, "run_times": {"this_property": ["HSE06 single point with band energies (12 atoms, 81 k-points, bands at 10 k-points): 40 s on 16 vCPUs (AMD EPYC).", "r²SCAN+rVV10 single point with independent-particle optics, 2 runs (12 atoms, 81 k-points): 21 s (1 k-point for the optics, 18 empty bands) and 9.7 min (50 empty bands) on 4 vCPUs (AMD EPYC).", "Together these used 51 vCPU-minutes."]}}